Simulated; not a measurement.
{"formula": "Ca2ScNbO6", "space_group": "P2_1/c", "property": "band gap", "method": {"name": "HSE06, without phonons or spin–orbit coupling, but for the values that name the coupling", "program": "dft"}, "structure": {"cell": {"a": 5.485, "b": 5.658, "c": 9.581, "beta": 124.96}, "sites": [["Ca", "4e", 0.2615, 0.0516, 0.7486], ["Sc", "2a", 0, 0, 0], ["Nb", "2d", 0.5, 0, 0.5], ["O", "4e", 0.1591, 0.0339, 0.2571], ["O", "4e", 0.2576, 0.6962, 0.0495], ["O", "4e", 0.3604, 0.2104, 0.0539]], "relaxed_in": "r²SCAN", "starting_structure": "a calculated one from the Materials Project"}, "values": {"band_gap_eV": 4.91, "gap_type": "direct", "valence_top_at": "Γ", "conduction_bottom_at": "Γ", "least_direct_gap_eV": 4.91, "band_gap_with_spin_orbit_eV": 4.89}, "ground_state": {"method": "r²SCAN", "program": "dft", "energy_above_hull_meV_per_atom": 0, "band_gap_eV": 3.84, "magnetic_order": "none"}, "notes_on_the_results": {"notes": ["The gap with spin–orbit coupling is HSE06's, less the 0.02 eV that the coupling takes from the gap in r²SCAN on this structure."], "on_the_method": {"known_error": "In our tests on 35 oxides of early transition metals to which it gave over 4 eV, HSE06's gap was always wider than the measured one, mostly an edge of absorption, by 1.0 eV on average."}}, "run_times": {"this_property": ["HSE06 single point with band energies (20 atoms, 24 k-points, bands at 6 k-points): 27 s on 16 vCPUs (AMD EPYC).", "r²SCAN+SOC single point with band energies (20 atoms, 36 k-points, with a search for the band edges over many further k-points): 27 s on 16 vCPUs (AMD EPYC).", "Together these used 14 vCPU-minutes.", "Of these, the runs added for a study of the band edges with spin–orbit coupling (methods run: r²SCAN+SOC) used 7.2 vCPU-minutes.", "A calculation may also rest on runs that weren't added for it."]}}